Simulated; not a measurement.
{"title": "Selective deposition: the packing of a layer of BuCCH [1-hexyne] on amorphous HfO₂ with 6.7 OH per nm²", "series": [{"series": "Selective deposition: a layer of BuCCH [1-hexyne] on each surface", "what_changes": "the surface"}, {"series": "Selective deposition: a layer of each inhibitor on amorphous HfO₂ with 6.7 OH per nm²", "what_changes": "the inhibitor"}], "layer": "a layer of C₆H₉ from BuCCH, held by C–Hf bonds, in place of some of the face's OH", "equation": "BuCCH + OH* → C₆H₉* + H₂O", "notation": "A star marks what is bound to the surface.", "method": {"slab": "The slab was cut from a glass that the learned potential PET-MAD-S 1.6 quenched from the melt, and that r²SCAN+rVV10 relaxed to zero stress. Its lower part is held, and carries three split water molecules. That potential placed the water, and annealed the slab, and r²SCAN+rVV10 then chose among several forms. For this record DFT relaxed all but the 49 held atoms of the slab's 105 (Hf₂₈H₁₄O₆₃), in a periodic cell of 11.05 by 10.82 Å at 92° (1.19 nm²) that is 35 Å high.", "dft": "Plane-wave PAW DFT, with a cutoff of 540 eV (around which the plane waves fade out), the Γ point alone, Gaussian smearing of 0.01 eV and a dipole correction. Each gas is one molecule in a box, at the same cutoff. Structures were converged on r²SCAN+rVV10's own forces, nearly always to 0.04 eV/Å, and to 0.1 unless a doubt says otherwise, by our optimiser, in which a learned potential only chooses the next point. Each energy is then a single point with a search for lower electronic states, magnetic ones included. The values in HSE06-D3(BJ), optB88-vdW, rev-vdW-DF2 and ωB97M-V are such single points on r²SCAN+rVV10's structures, and not those methods' own minima or saddles.", "form": "Its form is the product of a first reaction on the clean face: condensation of its C–H with the face's O–H group. Our rule on r²SCAN+rVV10's rates picked it as the likeliest to last, of the forms that were calculated.", "search": "Molecules were added one at a time, from 549 starts in all, which the potential PET-MAD (PET-MAD-S 1.6, learned from r²SCAN without spin), with D3(BJ) added, relaxed and ranked. In that search each took the lowest site that was left, and the earlier ones kept theirs, though DFT may have preferred other sites at each coverage. The best were also annealed from 450 K with a second learned potential. At each listed coverage DFT took a few steps from the best few of each search, and relaxed the lowest. A lower packing may exist."}, "known_errors": ["This method's transition states missed our check against measurements: r²SCAN+rVV10 put 18 of 19, mostly of small molecules on silicon and metals, lower against the gas than experiments do, and was off by 0.38 eV on average (76% of their mean size, or 3.7 decades in a rate at 250 °C), and rev-vdW-DF2 by 0.30 eV (59%). A second check judged r²SCAN+rVV10's mean errors by pass marks that we fixed beforehand. Its measurements are mostly of small molecules, and its desorptions mostly of weakly bound ones, near 200 K. The 55 free-energy barriers to desorption from metals were 22% off, mostly too high, which passes, but is no better than guessing one value for all (rev-vdW-DF2 was 30% off, mostly too low, and misses). Without Au and Ag r²SCAN+rVV10's error is 32%, which would miss. The 31 on bare oxides and graphite were 18% off, which passes (rev-vdW-DF2 was 29% off, and misses). The 20 prefactors of desorption were 1.5 decades off, mostly too high, which only just passes, but is no better than guessing one value for all. The 16 free-energy barriers to a first reaction on metals were 26% off, mostly too low, which misses (rev-vdW-DF2 was 26% off, mostly too low, and misses). The 14 free-energy barriers to a layer's decomposition on metals were 51% off, mostly too high, which misses, and is no better than guessing one value for all (rev-vdW-DF2 was 50% off, and misses). The worst was four times too high, in a perfect layer that left its fragments no free site, and 3 more layers gave no value. The 10 chances that a precursor reacts at a collision were 4.2 decades off, too high in 8, which misses, and is no better than guessing one value for all (rev-vdW-DF2 was 4.0 decades off, too high in 8, and misses). About half of those references are our estimates from the dose that saturates a face, whereas the calculation is for its best site. The 12 chances that H₂ or CH₄ reacts at a collision with a metal were 1.6 decades off, too high in 12, which passes (rev-vdW-DF2 was 1.0 decades off, too high in 10, and passes). The 43 full layers' densities were 27% off, which misses. On metals the outcome was right for 42 of 43 molecules that react on heating, and 18 of 27 that leave whole, which misses. Another 5 of its slowest cases hadn't ended. No rate was checked for a precursor of Mo, Ru or Hf, on a native oxide, or for any precursor on a layer.", "Of 30 random early layers that were searched again, twice as hard and from another seed, 28 (nine on conductors) were compared in r²SCAN+rVV10, as the other two had since been given another form. The full layer's count changed in 10 (36%), by one molecule in seven and by two in three, so its density is rough. At the same coverage the mean energy of adding moved by 0.05 eV on average (4% of its mean size), either way. The first molecule's moved by over 0.1 eV in five, and by 0.69 eV (32%) at most.", "This is one patch of 1.2 nm² of one glass, whose sites differ from each other and from other patches'.", "Every molecule takes one form, that of the first on the clean face, and counts only if it lies about as close to the face as that. Later reactions, such as further bonds to the face or cross-links, are left out, as are the barriers to adding each molecule. The cell holds a whole number of molecules, so the density comes in steps of 0.84 per nm². A real layer has disorder and gaps that so small a cell can't show.", "Energies are electronic ones, extrapolated to no smearing, with no zero-point, thermal or entropy terms and no spin–orbit coupling. They hold for this slab and coverage, and the slab's size wasn't varied for this case.", "These are calculated steps on ideal slabs, and no forecast of whether or where a film grows, even where the methods agree. A rule that we built on such steps called 22 of 50 published cases of selective deposition rightly (44%), where always saying “no selectivity” gets 25."], "coverages": {"about": "An energy of adding is the equation's, for each molecule that was added since the row before, and is negative where that is favourable. Heights are those of each molecule's top atom above the clean face's four highest heavy atoms. The hidden share and the widest opening (a circle's diameter) are of the molecules' van der Waals spheres, seen from straight above. The spacing is the mean distance to the nearest molecule's foot. Charges are Bader's, for each molecule's largest fragment. All but the energies are r²SCAN+rVV10's.", "in_order": [{"molecules": 0, "per_nm2": 0.0, "protons_on_the_face": {"O–H": 8}, "dipole_e_Å": 0.45, "levels_from_the_vacuum_eV": {"highest_filled": -5.68, "lowest_empty": -1.4}}, {"molecules": 1, "per_nm2": 0.8, "energy_of_adding_eV": {"r²SCAN+rVV10": 0.37, "rev-vdW-DF2": 0.45, "optB88-vdW": 0.31, "HSE06-D3(BJ)": 0.15, "ωB97M-V": 0.27}, "bonds_to_the_face": {"C–Hf": {"for_each_molecule": 1.0, "mean_Å": 2.27}}, "heights_Å": [3.4], "spacing_Å": 10.8, "hidden_share": 0.28, "widest_opening_Å": 7.8, "charge_e": -0.69, "protons_on_the_face": {"O–H": 7}, "dipole_e_Å": 0.36, "levels_from_the_vacuum_eV": {"highest_filled": -5.82, "lowest_empty": -1.52}}, {"molecules": 2, "per_nm2": 1.7, "bonds_to_the_face": {"C–Hf": {"for_each_molecule": 1.0, "mean_Å": 2.24}}, "heights_Å": [2.7, 3.6], "spacing_Å": 3.2, "hidden_share": 0.53, "widest_opening_Å": 4.6, "charge_e": -0.67, "protons_on_the_face": {"O–H": 6}, "dipole_e_Å": 0.38, "levels_from_the_vacuum_eV": {"highest_filled": -5.68, "lowest_empty": -1.5}}, {"molecules": 3, "per_nm2": 2.5, "bonds_to_the_face": {"C–Hf": {"for_each_molecule": 1.7, "mean_Å": 2.42}}, "heights_Å": [2.7, 3.6, 5.3], "spacing_Å": 3.8, "hidden_share": 0.71, "widest_opening_Å": 3.5, "charge_e": -0.67, "protons_on_the_face": {"O–H": 5}, "dipole_e_Å": 0.45, "levels_from_the_vacuum_eV": {"highest_filled": -5.64, "lowest_empty": -1.52}}, {"molecules": 4, "per_nm2": 3.3, "bonds_to_the_face": {"C–Hf": {"for_each_molecule": 1.8, "mean_Å": 2.41}}, "heights_Å": [2.7, 3.6, 4.8, 5.5], "spacing_Å": 3.4, "hidden_share": 0.9, "widest_opening_Å": 1.9, "charge_e": -0.66, "protons_on_the_face": {"O–H": 4}, "dipole_e_Å": 0.6, "levels_from_the_vacuum_eV": {"highest_filled": -5.42, "lowest_empty": -1.56}}, {"molecules": 5, "per_nm2": 4.2, "bonds_to_the_face": {"C–Hf": {"for_each_molecule": 2.0, "mean_Å": 2.45}}, "heights_Å": [2.5, 3.9, 5.4, 5.6, 7.5], "spacing_Å": 3.2, "hidden_share": 0.9, "widest_opening_Å": 2.6, "charge_e": -0.66, "protons_on_the_face": {"O–H": 3}, "dipole_e_Å": 0.78, "levels_from_the_vacuum_eV": {"highest_filled": -5.31, "lowest_empty": -1.53}}, {"molecules": 6, "per_nm2": 5.0, "is": "the full layer", "bonds_to_the_face": {"C–Hf": {"for_each_molecule": 2.2, "mean_Å": 2.44}}, "heights_Å": [2.5, 5.1, 5.5, 5.6, 6.0, 8.0], "spacing_Å": 3.0, "hidden_share": 0.97, "widest_opening_Å": 1.2, "charge_e": -0.65, "protons_on_the_face": {"O–H": 2}, "dipole_e_Å": 0.81, "levels_from_the_vacuum_eV": {"highest_filled": -4.94, "lowest_empty": -1.52}}, {"molecules": 7, "per_nm2": 5.9, "is": "one more than the full layer", "bonds_to_the_face": {"C–Hf": {"for_each_molecule": 2.1, "mean_Å": 2.42}}, "heights_Å": [2.1, 5.2, 5.3, 6.3, 6.5, 6.5, 8.3], "spacing_Å": 3.0, "hidden_share": 1.0, "widest_opening_Å": 0.1, "charge_e": -0.65, "protons_on_the_face": {"O–H": 1}, "dipole_e_Å": 0.8, "levels_from_the_vacuum_eV": {"highest_filled": -4.96, "lowest_empty": -1.57}}]}, "full_layer": {"criterion": "By our own criterion the layer is full once further molecules would each gain over 0.7 eV less than the first, on average. That includes 0.2 eV, as its first molecule lies deeper than in the separate calculation on the clean face. The rest is the least limit that we use.", "molecules": 6, "per_nm2": 5.0, "count_by_each_method_among_the_listed_coverages": {"r²SCAN+rVV10": 6, "rev-vdW-DF2": 7, "optB88-vdW": 7, "HSE06-D3(BJ)": 6, "ωB97M-V": 6}}, "values": [{"quantity": "the energy of adding the first molecule", "eV": {"r²SCAN+rVV10": 0.37, "rev-vdW-DF2": 0.45, "optB88-vdW": 0.31, "HSE06-D3(BJ)": 0.15, "ωB97M-V": 0.27}, "agreement": "The slab's 5 methods with dispersion agree on the sign, and span 0.30 eV, or 81% of r²SCAN+rVV10's value."}, {"quantity": "the mean energy of adding a molecule, up to the full layer", "eV": {"r²SCAN+rVV10": 0.74, "rev-vdW-DF2": 0.73, "optB88-vdW": 0.6, "HSE06-D3(BJ)": 0.55, "ωB97M-V": 0.65}, "agreement": "The slab's 5 methods with dispersion agree on the sign, and span 0.19 eV, or 26% of r²SCAN+rVV10's value."}], "structure": {"about": "The full layer as r²SCAN+rVV10 relaxed it, in Å, without the hydrogens on carbon. The vacuum lies along +z.", "cell_in_the_plane": [[11.05, 0.0], [-0.3, 10.82]], "molecules": ["C 4.29 5.43 19.30; C 4.14 5.56 20.51; C 3.99 5.71 21.95; C 4.37 7.10 22.48; C 4.14 7.22 23.99; C 4.49 8.60 24.52", "C 6.97 7.63 17.33; C 6.94 8.03 18.49; C 6.94 8.41 19.88; C 7.68 9.71 20.22; C 7.70 9.95 21.73; C 8.37 11.25 22.13", "C 3.04 10.50 16.90; C 3.60 10.66 17.99; C 4.19 10.74 19.31; C 3.41 11.60 20.31; C 4.06 11.57 21.69; C 3.32 12.45 22.69", "C 5.44 2.99 17.65; C 5.97 3.22 18.73; C 6.63 3.34 20.02; C 7.39 4.64 20.29; C 8.20 4.53 21.58; C 9.05 5.76 21.87", "C 2.90 6.79 17.55; C 1.95 7.41 18.01; C 0.93 8.14 18.75; C 1.31 8.24 20.23; C 0.29 9.00 21.06; C 0.70 9.11 22.52", "C 2.61 3.32 17.43; C 1.84 2.42 17.76; C 0.90 1.42 18.21; C -0.09 1.97 19.24; C -0.90 3.14 18.71; C -1.81 2.76 17.55"], "atoms_of_the_face_that_they_are_bonded_to": "Hf 4.20 4.97 17.10; Hf 2.23 10.08 14.75; Hf 7.47 6.69 15.36; Hf 4.88 1.50 15.95; Hf 1.90 3.36 15.13; Hf 1.87 6.83 15.42"}, "notes_on_the_results": {"doubts": ["At 200 °C, with the inhibitor at 100 Pa and what it gives off at 0.1 Pa, this layer's free energy is about 3.7 eV a cell above that of the clean face, by r²SCAN+rVV10 and a lone molecule's thermal terms. So it would fill only with more of the inhibitor, or less of that gas."]}, "run_times": ["search for a layer's packing with the learned potential PET-MAD and D3(BJ), 8 runs (120 to 225 atoms): 309 to 610 s each on 32 vCPUs (AMD EPYC).", "r²SCAN+rVV10 relaxation, with the learned potential PET-MAD choosing the steps, 3 runs (105 to 170 atoms): 38 to 195 s each on 16 vCPUs (AMD EPYC).", "r²SCAN+rVV10 single point, with a search for lower electronic states, 10 runs (105 to 196 atoms): 114 to 350 s each on 16 vCPUs (AMD EPYC).", "anneals by molecular dynamics, and relaxations with a learned potential, and not DFT, 7 runs (118 to 196 atoms): 77 to 177 s each on one shared H100.", "r²SCAN+rVV10 start of a relaxation, with the learned potential PET-MAD choosing the steps, 35 runs (118 to 196 atoms): 51 to 370 s each on 16 vCPUs (AMD EPYC, Intel Xeon).", "r²SCAN+rVV10 relaxation of a molecule in the DFT code, with the learned potential PET-MAD choosing the steps, 2 runs (3 to 16 atoms): 20 to 28 s each on 8 vCPUs (Intel Xeon).", "r²SCAN+rVV10 single point of a molecule in the DFT code, with a search for lower electronic states, 2 runs (3 to 16 atoms): 12 to 41 s each on 8 vCPUs (AMD EPYC).", "search for a layer's weakest molecule with the learned potential PET-MAD and D3(BJ) (195 atoms): 153 s on 16 vCPUs (Intel Xeon).", "rev-vdW-DF2 single point, with a search for lower electronic states, 8 runs (105 to 196 atoms): 58 to 303 s each on 16 vCPUs (AMD EPYC, Intel Xeon).", "optB88-vdW single point, with a search for lower electronic states, 8 runs (105 to 196 atoms): 62 to 355 s each on 16 vCPUs (AMD EPYC, Intel Xeon).", "HSE06-D3(BJ) single point, with a search for lower electronic states (105 atoms): 25 s on one H200.", "ωB97M-V single point, with a search for lower electronic states (105 atoms): 43 s on one H200.", "HSE06-D3(BJ) single point, with a search for lower electronic states, 7 runs (118 to 196 atoms): 516 to 1,200 s each on 16 vCPUs (AMD EPYC, Intel Xeon).", "ωB97M-V single point, with a search for lower electronic states, 7 runs (118 to 196 atoms): 1,766 to 3,918 s each on 16 vCPUs (AMD EPYC, Intel Xeon).", "rev-vdW-DF2 single point of a molecule in the DFT code, with a search for lower electronic states, 2 runs (3 to 16 atoms): 13 to 27 s each on 8 vCPUs (AMD EPYC).", "optB88-vdW single point of a molecule in the DFT code, with a search for lower electronic states, 2 runs (3 to 16 atoms): 13 to 31 s each on 8 vCPUs (AMD EPYC).", "HSE06-D3(BJ) single point of a molecule in the DFT code, with a search for lower electronic states, 2 runs (3 to 16 atoms): 13 to 44 s each on 8 vCPUs (AMD EPYC).", "ωB97M-V single point of a molecule in the DFT code, with a search for lower electronic states, 2 runs (3 to 16 atoms): 53 to 104 s each on 8 vCPUs (AMD EPYC)."]}